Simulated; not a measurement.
{"formula": "Li2O2", "space_group": "Immm", "property": "relaxed structure and formation energy", "method": {"name": "r²SCAN", "program": "dft", "known_error": "On oxides and halides in our tests, it missed measured formation enthalpies by 0.07 eV per atom and volumes by 1% on average. Its competing phases and elements may have used one too. Put on one zero, their energies agreed within 0.13 meV per atom in nine of ten, but about one magnetic run in fifty ended in another state."}, "notes": ["A learned potential took the relaxation's first steps, and DFT finished it. No distortion of lower symmetry was looked for, except any that an order of spins or orbitals brings, so the crystal may be unstable against one.", "The hull is built from a list of measured and predicted phases of these elements, in the same method. Most of those were relaxed by a learned potential and then loosely by DFT, which in a few left the potential's cell as it was.", "The formation energy is relative to bcc Li and O₂ molecules.", "The gap in r²SCAN is typically 20 to 30% too narrow, by our tests."], "structure": {"cell": {"a": 3.053, "b": 4.148, "c": 5.325}, "sites": [["Li", "4i", 0, 0, 0.2821], ["O", "4g", 0, 0.3184, 0]], "relaxed_in": "r²SCAN", "before_relaxation": {"source": "a guess, made by putting other elements into another crystal's structure, and relaxing or resizing it with learned potentials", "space_group": "Immm", "cell": {"a": 3.101, "b": 4.11, "c": 5.271}, "sites": [["Li", "4i", 0, 0, 0.2819], ["O", "4g", 0, 0.3177, 0]]}}, "values": {"formation_energy_eV_per_atom": -1.477, "energy_above_hull_meV_per_atom": 51, "cohesive_energy_eV_per_atom": 3.69, "band_gap_eV": 2.5, "gap_is_direct": false, "least_direct_gap_eV": 3.0, "density_g_per_cm3": 2.26, "volume_Å3_per_atom": 8.43, "magnetic_order": "none", "dimensions_of_bonding": 3, "is_polar": false, "nearest_neighbours_Å": {"O–O": 1.51, "Li–O": 2.0}, "neighbours": {"Li": "6 O (2 at 2.00 and 4 at 2.06 Å)", "O": "1 O at 1.51 Å and 6 Li (2 at 2.00 and 4 at 2.06 Å)"}, "shortest_distances_of_other_pairs_Å": {"Li–Li": 2.32}, "lowest_mixture_of_other_formulas": [{"formula": "Li2O", "space_group": "Fm-3m", "share_of_atoms": 0.75, "formation_energy_eV_per_atom": -1.982, "structure_is_from": "the Materials Project"}, {"formula": "O2", "space_group": "C2/m", "share_of_atoms": 0.25, "formation_energy_eV_per_atom": -0.028, "structure_is_from": "the Materials Project"}], "energy_above_that_mixture_meV_per_atom": 17}, "measured": ["Measured on Li2O2 (P63/mmc): density 2.31 g/cm³.", "Measured on Li2O2 (P63/mmc): density 2.3 g/cm³.", "Measured on Li2O2 (P63/mmc): formation enthalpy -151.7 kcal/mol, or -1.645 eV/atom (298 K).", "Measured on Li2O2 (P63/mmc): formation enthalpy -634.3 kJ/mol, or -1.644 eV/atom (298.15 K).", "Measured on Li2O2 (P63/mmc): formation enthalpy -151.2 kcal/mol, or -1.639 eV/atom (298 K).", "Measured on Li2O2 (P63/mmc): optical gap 3.0 eV (powder, 295 K, UV/Vis diffuse reflectance).", "Measured on LiO (P63/mmc): volume 8.37 Å³/atom (diffraction).", "Measured on LiO (P63/mmc): volume 8.47 Å³/atom (diffraction)."], "notes_on_the_results": {"notes": ["Through its 6 O, Li shares a face with 1 Li, edges with 9 Li, and corners with 8 Li (Li–O–Li 132°).", "The crystal lies 51 meV per atom above another structure of this formula, one from the Materials Project in space group P6_3/mmc. That structure has a formation energy of −1.528 eV per atom and 8.0 Å³ per atom, and is listed with 8 atoms in its primitive cell. On its own mesh of k-points, that structure's gap is 2.8 eV in r²SCAN.", "The relaxed crystal is itself among the listed phases, one built by analogy with a form of RbO.", "No moments survive from a start with parallel spins.", "The band gap is indirect, from the zone-boundary point k = (0, 0, 1) to a point near k = (0, 0.5, 0). The least direct gap lies at a point near k = (0, 0.52, 0). Here k is in the reciprocal axes of the conventional cell."]}, "run_times": {"relaxation_and_ground_state": ["The learned potential PET-MAD, first guess at the structure, which DFT may not use (4 atoms): 10 s on 4 vCPUs (AMD EPYC).", "r²SCAN single point, 2 runs (4 atoms): 6 s (288 k-points, spin-polarised) and 6 s (1,152 k-points) on 4 vCPUs (AMD EPYC).", "r²SCAN relaxation (4 atoms, 288 k-points, 5 steps): 7 s on 4 vCPUs (AMD EPYC).", "r²SCAN single point with band energies, 2 runs (4 atoms, 288 k-points): 4 s (bands at 12 k-points) and 5 s (bands at 244 k-points) on 4 vCPUs (AMD EPYC).", "Together these used 2.5 vCPU-minutes."]}}